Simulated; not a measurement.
{"formula": "BaI2", "space_group": "P-62m", "property": "second-order optical susceptibility", "method": {"name": "r²SCAN perturbation theory to third order, for the electrons at low frequency with the ions held, on the structure from r²SCAN+rVV10", "program": "The DFT code, with our own scripts for the figures over directions", "known_error": "In our tests on 17 crystals with gaps over 1.5 eV in r²SCAN, a main entry was typically 15% from the one measured with infrared light and at worst 3 times it, in NaNO₂, and small entries were far rougher."}, "notes": ["The response has local fields but no excitons, and keeps r²SCAN's own gap, which is about 3.4 eV on its k-mesh, though a mesh can miss the band edges.", "d is half of χ⁽²⁾, in Voigt's notation with x along a and z along c. Symmetry, and Kleinman's at low frequency, gives the entries that aren't listed, and all change sign in the inverted crystal.", "A powder's d is Kurtz and Perry's root mean square over orientations, which ignores phase matching. The largest d is a size, without its sign.", "Miller's ratio is the powder's d over the cube of the mean linear susceptibility.", "The values leave out spin–orbit coupling.", "The remaining notes are on the crystal's structure and ground state.", "The gap of a halide in r²SCAN+rVV10 is typically 25 to 35% too narrow, by our tests.", "With spin–orbit coupling a gap in r²SCAN+rVV10 is usually too narrow, so it needn't be nearer the real one than the gap without."], "values": {"powder_d_pm_per_V": 0.82, "largest_d_with_pump_and_harmonic_polarised_alike_pm_per_V": 1.18, "light_polarised_for_that_d": "along a", "d_pm_per_V": {"d11": -1.18}, "refractive_indices_for_light_polarised": {"across c": 2.046, "along c": 2.014}, "miller_ratio_pm_per_V": 0.026}, "structure": {"cell": {"a": 9.151, "c": 5.142}, "sites": [["Ba", "1a", 0, 0, 0], ["Ba", "2d", "1/3", "2/3", 0.5], ["I", "3f", 0.4072, 0, 0], ["I", "3g", 0.7431, 0, 0.5]], "relaxed_in": "r²SCAN+rVV10", "starting_structure": "a calculated one from the Materials Project"}, "ground_state": {"method": "r²SCAN+rVV10", "program": "dft", "energy_above_hull_meV_per_atom": 0, "magnetic_order": "none"}, "run_times": {"this_property": ["r²SCAN DFPT Raman tensors and χ⁽²⁾ with their ground state (9 atoms, 12 k-points, 45-point k-mesh for the density and further k-points of its own for the field's response): 64 s on 16 vCPUs (AMD EPYC)."]}}